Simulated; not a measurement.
{"material": "amorphous SiO₂/largely crystalline HfO₂ with an oxide layer of 75% Ta and 25% Ce", "family": "dipole layers between amorphous silica and largely crystalline hafnia", "design": {"dopant": "Ce", "codopant": "Ta", "share": 75}, "added_cations_1e14_per_cm2": {"Ce": 1.81, "Ta": 5.44}, "method": "Learned potentials made this structure. NEP89 quenched the two films, and PET-MAD relaxed them, and then, with every mass set to 25 u, melted the middle of the stack at 5000 K, held it at 3200 K for 4.5 ps, cooled it to 1400 K in 9 ps and then to 100 K, and relaxed it. r²SCAN at 500 eV (PAW, Γ point, dipole correction) then relaxed it for up to 12 steps, towards 0.12 eV/Å. Atoms tagged 0 stayed where the potentials put them, and those tagged 2 moved as one body. The undoped stacks' and crystalline oxides' values were calculated beforehand in the DFT code, with the same PAW files. A threshold shift is the vacuum step of a blank, which is the same stack with a layer of HfO₂, less this stack's.", "check_against_measurements": "This method missed its check: for six elements, differences between mean shifts were 0.32 V off, where 0.25 was allowed and predicting no change gives 0.44. That supports a large change's direction, and not its size. The other quantities are unchecked. No measured shift was compared for Ce.", "limits": "There is no silicon channel, gate metal or fixed charge, and the layer was put at the interface by hand. The potentials have no explicit long-range electrostatics. PET-MAD's energies favour large dipoles more than r²SCAN's do, so it probably exaggerates differences between layers. The slab's free faces can set its gap. The melt's height is fixed by an assumed volume for each oxide, which the added thickness mostly repeats.", "note": "This is one small glass. Its step scatters from glass to glass by 0.6 to 1.2 V, depending on the layer, so only the mean of many is a prediction. A state's shares are as the DFT code divides it among the atoms, and another division would give other shares.", "zero_of_the_shifts": "The blank only adds HfO₂ to HfO₂, which should shift nothing, yet its vacuum step lies 0.26 ± 0.05 V from that of the stack with no layer, for an unknown cause. So the zero of these shifts is unsure by about that much, and those from the blank were mostly more negative than the measured ones.", "threshold_shift_of_all_cells_V": {"mean": -0.377, "standard_error": 0.063, "cells": 125, "mean_from_the_stack_with_no_layer": -0.113}, "r2SCAN": {"vacuum_step_hafnia_less_silica_eV": 0.234, "slab_gap_eV": 0.649, "highest_filled_state_shares": {"O": 0.94, "Si": 0.0, "Hf": 0.06, "Ta": 0.0, "Ce": 0.0}, "lowest_empty_state_shares": {"O": 0.04, "Si": 0.0, "Hf": 0.0, "Ta": 0.0, "Ce": 0.95}, "threshold_shift_V": -0.688, "largest_force_left_eV_per_angstrom": 0.085, "dopants": {"Ce": {"effective_coordination_number": 5.04, "oxygen_bond_angstrom": 2.23, "share_of_its_oxygens_on_Si": 0.18, "share_of_its_oxygens_on_Hf": 0.55}, "Ta": {"effective_coordination_number": 4.99, "oxygen_bond_angstrom": 1.93, "share_of_its_oxygens_on_Si": 0.32, "share_of_its_oxygens_on_Hf": 0.5}}, "Si_O_Si_bridges": 41, "oxygens_on_one_Si": 14, "O_O_bonds": 0}, "structure_from_the_learned_potentials": {"cell_angstrom": [10.5, 10.5, 30.0], "elements": "O O Si Si Si O O O Si O O Si O O Si O Si O Si Si O O O O O Si O Si O O O O Si O Si Si O O Si O O O O Si O O O O O O Si O O Si O O O O O O Si O Si O Si Si O O O Si Si O O O O O O O Hf O O Hf O Hf O Hf Hf O Hf O Hf Hf O O Hf O O O Hf O O O O O O Hf O O Hf O O Hf O O Hf O Hf O Hf O Hf Hf Hf O Hf O Hf O O O Hf O O O O O O O O O Hf O O Hf O O Ta O O O O O O O Ta O O O O Ta O Ce Ta O Ta Ce O O O Ta O", "tags": "111000111001100110111010000111100000001000100111101011110011111010111000221111211121221112211211222122211221112111112111122122111212121122111112111111111111111111111111111", "positions_angstrom": [[6.16, 5.239, 13.56], [8.609, 8.611, 11.266], [0.971, 6.389, 11.176], [5.177, 0.056, 6.997], [10.236, 8.836, 7.383], [8.065, 0.122, 8.696], [1.783, 2.693, 10.213], [1.577, 0.046, 10.577], [5.526, 2.009, 11.11], [1.141, 4.42, 7.777], [4.697, 5.555, 5.817], [1.522, 3.375, 11.646], [10.346, 1.34, 9.079], [2.021, 5.082, 5.412], [1.091, 3.98, 6.21], [1.73, 7.794, 11.29], [4.994, 5.474, 14.687], [6.965, 6.523, 6.96], [9.435, 0.07, 9.577], [4.832, 4.363, 9.589], [0.961, 6.126, 9.574], [5.476, 10.496, 8.56], [8.036, 6.827, 9.34], [4.266, 1.364, 6.598], [8.49, 2.088, 6.968], [3.159, 6.142, 5.942], [2.283, 10.496, 5.627], [5.132, 9.777, 9.992], [2.521, 2.712, 12.711], [10.472, 3.085, 12.074], [5.708, 4.969, 10.843], [9.384, 10.019, 6.587], [2.674, 8.983, 6.14], [4.204, 9.258, 6.718], [2.622, 1.268, 6.61], [8.585, 3.684, 6.624], [8.774, 4.814, 7.804], [2.877, 6.382, 7.53], [1.392, 1.273, 9.531], [6.706, 0.15, 6.391], [2.934, 7.616, 5.258], [1.292, 8.655, 6.972], [4.025, 2.056, 14.807], [8.154, 0.487, 7.118], [1.854, 2.555, 6.032], [6.181, 8.551, 10.174], [3.298, 4.894, 9.524], [2.374, 9.64, 12.859], [5.113, 2.712, 12.519], [9.471, 7.399, 7.19], [3.879, 3.001, 13.538], [7.084, 4.106, 6.033], [7.292, 6.692, 11.845], [9.51, 1.902, 18.403], [5.205, 0.436, 11.124], [4.673, 7.019, 14.925], [10.009, 3.853, 5.777], [5.543, 4.683, 8.18], [3.686, 9.119, 10.332], [10.144, 6.397, 12.092], [7.49, 7.715, 10.547], [8.042, 4.14, 12.16], [2.36, 9.29, 11.281], [2.164, 1.002, 8.17], [6.774, 5.138, 12.079], [2.068, 5.464, 8.593], [9.44, 3.237, 19.311], [4.775, 2.765, 9.885], [7.113, 4.609, 18.028], [8.352, 6.4, 7.823], [6.032, 5.204, 6.707], [10.206, 9.215, 8.964], [9.337, 3.385, 23.097], [1.832, 10.246, 22.478], [10.078, 1.79, 21.345], [4.911, 1.598, 17.997], [0.074, 2.312, 17.248], [9.946, 5.199, 21.147], [3.274, 8.646, 22.927], [0.279, 5.876, 19.022], [7.324, 9.32, 17.681], [8.592, 9.066, 19.325], [9.916, 8.729, 24.742], [5.758, 3.752, 21.64], [1.862, 1.651, 24.403], [3.043, 1.609, 22.74], [9.62, 1.965, 15.449], [4.989, 5.788, 21.821], [3.357, 1.925, 19.354], [4.091, 3.428, 22.893], [8.649, 1.466, 22.892], [0.632, 0.129, 20.806], [0.922, 5.395, 16.13], [6.773, 4.802, 23.637], [5.998, 0.039, 21.661], [2.221, 5.163, 20.891], [9.728, 7.079, 22.856], [7.175, 7.792, 24.668], [5.899, 6.666, 23.716], [8.289, 1.686, 17.277], [9.842, 10.22, 22.602], [1.467, 3.601, 22.603], [1.943, 8.697, 24.557], [6.832, 2.088, 22.15], [2.668, 1.787, 17.111], [0.589, 6.972, 24.317], [1.686, 6.861, 22.618], [5.246, 9.219, 20.099], [6.102, 7.404, 20.723], [2.879, 8.163, 20.937], [1.855, 5.076, 24.626], [6.665, 0.649, 17.956], [7.136, 6.991, 16.222], [7.22, 0.57, 19.805], [1.72, 3.602, 16.93], [0.725, 3.085, 14.962], [8.682, 5.289, 22.858], [7.841, 7.11, 19.505], [0.717, 3.586, 20.696], [3.78, 4.533, 14.106], [1.225, 6.914, 20.559], [2.986, 5.222, 22.918], [0.474, 3.434, 24.297], [2.501, 10.477, 19.369], [8.345, 8.589, 23.263], [9.858, 1.469, 24.585], [5.013, 4.981, 18.23], [7.401, 4.674, 20.876], [9.861, 0.46, 19.073], [7.342, 10.382, 23.261], [3.584, 8.785, 19.035], [9.878, 5.26, 24.638], [5.948, 0.448, 15.854], [5.359, 8.437, 22.48], [7.39, 6.889, 22.292], [8.91, 6.354, 14.404], [3.904, 6.812, 23.978], [4.27, 0.07, 23.165], [1.991, 7.533, 18.511], [10.477, 8.7, 20.389], [8.701, 5.257, 19.393], [7.61, 9.025, 21.149], [2.013, 1.844, 20.968], [0.65, 10.319, 24.191], [0.269, 0.328, 15.145], [4.425, 9.549, 17.357], [0.51, 6.996, 17.347], [9.806, 8.277, 17.781], [10.37, 8.769, 13.477], [1.685, 5.006, 11.821], [3.044, 10.036, 15.294], [8.542, 1.634, 13.679], [8.682, 3.856, 15.276], [5.701, 4.804, 16.028], [8.698, 2.231, 11.978], [9.2, 5.747, 17.306], [7.112, 2.132, 10.932], [1.18, 8.032, 15.756], [7.5, 8.741, 14.003], [8.832, 7.857, 13.093], [9.228, 0.589, 11.118], [6.026, 8.641, 15.726], [7.73, 5.232, 16.274], [1.765, 3.279, 18.974], [1.368, 9.464, 14.556], [10.47, 4.959, 14.094], [3.369, 4.613, 17.272], [4.543, 1.441, 20.977], [4.753, 3.739, 19.757], [4.058, 0.799, 16.248], [4.914, 6.801, 19.021]]}, "structure_after_r2SCAN": {"cell_angstrom": [10.5, 10.5, 30.0], "elements": "O O Si Si Si O O O Si O O Si O O Si O Si O Si Si O O O O O Si O Si O O O O Si O Si Si O O Si O O O O Si O O O O O O Si O O Si O O O O O O Si O Si O Si Si O O O Si Si O O O O O O O Hf O O Hf O Hf O Hf Hf O Hf O Hf Hf O O Hf O O O Hf O O O O O O Hf O O Hf O O Hf O O Hf O Hf O Hf O Hf Hf Hf O Hf O Hf O O O Hf O O O O O O O O O Hf O O Hf O O Ta O O O O O O O Ta O O O O Ta O Ce Ta O Ta Ce O O O Ta O", "tags": "111000111001100110111010000111100000001000100111101011110011111010111000221111211121221112211211222122211221112111112111122122111212121122111112111111111111111111111111111", "positions_angstrom": [[6.254, 5.313, 13.499], [8.59, 8.73, 11.124], [0.974, 6.454, 11.12], [5.177, 0.056, 6.997], [10.236, 8.836, 7.383], [8.065, 0.122, 8.696], [1.73, 2.743, 10.173], [1.551, 0.094, 10.569], [5.577, 2.023, 11.082], [1.141, 4.42, 7.777], [4.697, 5.555, 5.817], [1.536, 3.432, 11.618], [10.326, 1.329, 9.025], [2.021, 5.082, 5.412], [1.091, 3.98, 6.21], [1.764, 7.836, 11.242], [5.085, 5.563, 14.616], [6.965, 6.523, 6.96], [9.429, 0.064, 9.594], [4.832, 4.384, 9.591], [0.954, 6.164, 9.53], [5.476, 10.496, 8.56], [8.024, 6.831, 9.324], [4.266, 1.364, 6.598], [8.49, 2.088, 6.968], [3.159, 6.142, 5.942], [2.283, 10.496, 5.627], [5.124, 9.8, 9.982], [2.615, 2.798, 12.615], [10.508, 3.139, 12.092], [5.693, 5.053, 10.813], [9.384, 10.019, 6.587], [2.674, 8.983, 6.14], [4.204, 9.258, 6.718], [2.622, 1.268, 6.61], [8.585, 3.684, 6.624], [8.774, 4.814, 7.804], [2.877, 6.382, 7.53], [1.36, 1.307, 9.51], [6.706, 0.15, 6.391], [2.934, 7.616, 5.258], [1.292, 8.655, 6.972], [4.106, 2.135, 14.732], [8.154, 0.487, 7.118], [1.854, 2.555, 6.032], [6.126, 8.54, 10.138], [3.29, 4.901, 9.528], [2.489, 9.686, 12.793], [5.207, 2.765, 12.479], [9.471, 7.399, 7.19], [3.96, 3.08, 13.47], [7.084, 4.106, 6.033], [7.322, 6.78, 11.796], [9.692, 2.113, 18.259], [5.228, 0.45, 11.121], [4.752, 7.106, 14.849], [10.009, 3.853, 5.777], [5.543, 4.683, 8.18], [3.659, 9.182, 10.244], [10.142, 6.512, 12.012], [7.477, 7.771, 10.486], [8.069, 4.219, 11.996], [2.368, 9.34, 11.225], [2.164, 1.002, 8.17], [6.812, 5.22, 11.999], [2.068, 5.464, 8.593], [9.596, 3.455, 19.15], [4.789, 2.788, 9.882], [7.262, 4.807, 17.917], [8.352, 6.4, 7.823], [6.032, 5.204, 6.707], [10.206, 9.215, 8.964], [9.5, 3.595, 22.963], [1.995, 10.456, 22.344], [10.241, 1.997, 21.199], [5.036, 1.547, 17.966], [0.254, 2.512, 17.096], [10.094, 5.406, 21.012], [3.437, 8.856, 22.793], [0.402, 6.092, 18.898], [7.436, 9.49, 17.545], [8.736, 9.29, 19.228], [10.079, 8.94, 24.608], [5.918, 3.945, 21.51], [2.025, 1.861, 24.269], [3.206, 1.82, 22.606], [9.759, 2.163, 15.322], [5.15, 5.997, 21.679], [3.519, 2.146, 19.259], [4.254, 3.638, 22.759], [8.812, 1.677, 22.759], [0.796, 0.34, 20.668], [1.065, 5.577, 16.028], [6.936, 5.012, 23.504], [6.141, 0.24, 21.563], [2.362, 5.384, 20.747], [9.891, 7.29, 22.722], [7.338, 8.003, 24.534], [6.062, 6.876, 23.583], [8.472, 1.901, 17.115], [10.006, 10.431, 22.468], [1.63, 3.812, 22.47], [2.106, 8.908, 24.423], [7.001, 2.282, 21.981], [2.878, 2.055, 17.055], [0.752, 7.182, 24.183], [1.849, 7.071, 22.484], [5.404, 9.452, 19.948], [6.256, 7.612, 20.598], [3.031, 8.366, 20.807], [2.018, 5.287, 24.492], [6.874, 0.831, 17.8], [7.222, 7.137, 16.11], [7.509, 0.737, 19.613], [1.895, 3.818, 16.854], [0.875, 3.302, 14.823], [8.845, 5.499, 22.724], [7.994, 7.327, 19.379], [0.86, 3.799, 20.576], [3.873, 4.614, 14.035], [1.361, 7.122, 20.446], [3.149, 5.432, 22.784], [0.637, 3.644, 24.164], [2.666, 10.676, 19.25], [8.508, 8.799, 23.129], [10.021, 1.679, 24.451], [5.163, 5.207, 18.108], [7.549, 4.873, 20.734], [10.083, 0.679, 18.91], [7.505, 10.593, 23.127], [3.724, 8.985, 18.935], [10.042, 5.47, 24.504], [6.029, 0.572, 15.751], [5.522, 8.647, 22.346], [7.55, 7.1, 22.154], [9.023, 6.552, 14.328], [4.067, 7.023, 23.844], [4.433, 0.28, 23.031], [2.11, 7.754, 18.374], [10.606, 8.916, 20.254], [8.839, 5.471, 19.269], [7.74, 9.236, 21.028], [2.175, 2.061, 20.836], [0.813, 10.529, 24.057], [0.29, 0.495, 14.984], [4.465, 9.558, 17.117], [0.62, 7.213, 17.249], [9.941, 8.517, 17.635], [10.393, 8.966, 13.299], [1.674, 5.075, 11.784], [2.977, 10.268, 15.259], [8.534, 1.789, 13.65], [8.859, 4.07, 15.123], [5.837, 4.901, 15.936], [8.723, 2.318, 11.936], [9.338, 5.95, 17.153], [7.153, 2.135, 10.854], [1.22, 8.124, 15.54], [7.535, 8.875, 13.877], [8.877, 8.01, 12.981], [9.285, 0.658, 11.119], [6.092, 8.783, 15.631], [7.856, 5.408, 16.157], [1.911, 3.51, 18.859], [1.405, 9.616, 14.435], [10.629, 5.182, 14.089], [3.517, 4.877, 17.15], [4.711, 1.67, 20.875], [4.91, 3.916, 19.587], [4.148, 0.908, 16.201], [5.068, 7.015, 18.896]]}, "run_times": ["melt and quench of 2 cells with the learned potential PET-MAD, 64 runs (171 atoms): 2,213 to 5,624 s each on 4 vCPUs (AMD EPYC, Intel Xeon).", "r²SCAN relaxation, 128 runs (171 atoms): 453 to 12,162 s each on 16 vCPUs (AMD EPYC, Intel Xeon).", "HSE06 single point, 4 runs (171 atoms): 829 to 1,451 s each on 16 vCPUs (Intel Xeon)."]}